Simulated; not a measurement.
{"formula": "Si", "space_group": "C2/m", "property": "lattice thermal conductivity", "of": {"temperature_K": 600}, "method": {"name": "the phonons' Boltzmann equation with three-phonon, four-phonon and isotope scattering, and wave-like tunnelling between branches, on forces from r²SCAN", "program": "The DFT code, phono3py 4.13 and FourPhonon 1.3, with our own scripts for the force constants", "known_error": "In our test of r²SCAN near 300 K on 44 crystals that are bonded in three dimensions, it lay typically 13% above single crystals' measured values and 50% above polycrystals', and one in ten was off by a factor of 2."}, "notes": ["The conductivity is a mean over directions, for the perfect lattice as it is at 0 K, whether or not that survives to this temperature.", "The force constants were fitted to the forces in 178 randomly displaced supercells.", "The strongest bonds set the cubic forces' share, which says little of a loosely held atom.", "The carriers' medians are weighted by the heat that each mode carries, and that of the free path needn't be the product of the other two. These medians follow whichever modes still carry the heat, so more scattering can raise them.", "Branches are counted from the lowest at each wavevector.", "The phonons' mesh has 1,350 wavevectors, and a listed mode's share of the heat is that of all its equivalent wavevectors together. The modes nearest Γ also stand for the longer waves that the mesh misses, so their shares, and those of the lowest frequencies, depend on the mesh.", "Tunnelling between branches is in the conductivity, and is left out of the shares of the heat and of the medians.", "The grains' walls are taken to scatter every phonon. The values by axis within one grain include tunnelling.", "Wavevectors q are in the reciprocal axes of the conventional cell."], "caution": "The crystal's structure or ground state is in some doubt; see the notes after the results.", "values": {"conductivity_W_per_m_K": 27, "conductivity_by_axis_W_per_m_K": {"a": 20, "b": 36, "c": 25}, "isotopically_pure_conductivity_W_per_m_K": 28, "conductivity_in_100_nm_grains_W_per_m_K": 13, "conductivity_by_axis_within_one_100_nm_grain_W_per_m_K": {"a": 8.6, "b": 19, "c": 11}, "frequency_below_which_heat_is_carried_in_100_nm_grains_cm-1": {"50%": 133, "90%": 271}, "percent_of_heat_by_the_lowest_three_branches_in_100_nm_grains": 52, "lattice_thermal_diffusivity_mm2_per_s": 15, "isochoric_heat_capacity_MJ_per_m3_K": 1.86, "heat_carriers": {"median_free_path_nm": 120, "median_speed_km_per_s": 4.3, "median_lifetime_ps": 25, "percent_of_heat_capacity_that_carries_half_the_heat": 1.2}, "frequency_below_which_heat_is_carried_cm-1": {"50%": 90, "90%": 207}, "percent_of_heat_by_frequency_cm-1": {"0 to 50": 20, "50 to 100": 35, "100 to 150": 23, "150 to 200": 11, "200 to 250": 5, "250 to 300": 3, "over 300": 4}, "percent_of_heat_by_branch": {"1": 28, "2": 24, "3": 21, "4": 6, "5": 4, "6": 3, "7 to 24": 15}, "modes_that_carry_the_most_heat": [{"branch": 3, "at": "q = (1/5, 1/15, 0)", "equivalent_wavevectors": 4, "frequency_cm-1": 61, "speed_km_per_s": 8.0, "lifetime_ps": 74, "percent_of_heat": 2.1}, {"branch": 1, "at": "q = (0, 1/15, 0)", "equivalent_wavevectors": 2, "frequency_cm-1": 24, "speed_km_per_s": 4.1, "lifetime_ps": 390, "percent_of_heat": 1.9}, {"branch": 3, "at": "q = (0, 1/15, 0)", "equivalent_wavevectors": 2, "frequency_cm-1": 51, "speed_km_per_s": 8.6, "lifetime_ps": 87, "percent_of_heat": 1.8}, {"branch": 1, "at": "q = (1/5, 0, 0)", "equivalent_wavevectors": 2, "frequency_cm-1": 21, "speed_km_per_s": 4.2, "lifetime_ps": 460, "percent_of_heat": 1.7}, {"branch": 3, "at": "q = (0, 0, 1/9)", "equivalent_wavevectors": 2, "frequency_cm-1": 53, "speed_km_per_s": 8.8, "lifetime_ps": 77, "percent_of_heat": 1.6}, {"branch": 3, "at": "q = (0, 1/15, 1/9)", "equivalent_wavevectors": 4, "frequency_cm-1": 74, "speed_km_per_s": 8.7, "lifetime_ps": 44, "percent_of_heat": 1.5}, {"branch": 3, "at": "q = (1/5, 0, 0)", "equivalent_wavevectors": 2, "frequency_cm-1": 40, "speed_km_per_s": 8.2, "lifetime_ps": 94, "percent_of_heat": 1.3}, {"branch": 1, "at": "q = (0, 1/15, 1/9)", "equivalent_wavevectors": 4, "frequency_cm-1": 37, "speed_km_per_s": 4.3, "lifetime_ps": 140, "percent_of_heat": 1.2}], "heat_capacity_weighted_anharmonic_linewidth_percent_of_frequency": 0.83, "cubic_forces_at_classical_thermal_displacements_percent_of_harmonic": 21, "four_phonon_percent_of_heat_carrying_phonons_scattering": 12, "tunnelling_percent_of_conductivity": 1}, "structure": {"cell": {"a": 13.846, "b": 3.847, "c": 6.338, "beta": 96.8}, "sites": [["Si", "4i", 0.0556, 0, 0.3743], ["Si", "4i", 0.2128, 0, 0.5575], ["Si", "4i", 0.273, 0, 0.9146], ["Si", "4i", 0.441, 0, 0.8465]], "relaxed_in": "r²SCAN", "starting_structure": "a calculated one from the Alexandria database"}, "ground_state": {"method": "r²SCAN", "program": "dft", "energy_above_hull_meV_per_atom": 82, "magnetic_order": "none"}, "notes_on_the_results": {"notes": ["The conductivity would be 14% higher without four-phonon scattering, and 2% lower in the relaxation-time approximation.", "Our own correction for the longest sound waves, which phono3py's mesh samples poorly, gives 11% of the conductivity.", "By the fitted force constants, the lowest optical mode at Γ is 100 cm⁻¹, moving the atoms mostly along b; and the lowest mode of the waves that double the cell, at the zone-boundary point q = (1, 0, 0), is 75 cm⁻¹, moving the atoms mostly along b.", "A separate calculation of its harmonic spectrum, by frozen waves, found no imaginary mode at its own wavevectors.", "The remaining notes are on the crystal's structure and ground state.", "Another structure of this formula, a measured one (COD 4104917) in space group Fd-3m, lies 82 meV per atom below the crystal.", "In r²SCAN, a gap as narrow as this crystal's is often half the real one, or less."]}, "run_times": {"this_property": ["Drawing of randomly displaced supercells: 2 s on 4 vCPUs (AMD EPYC).", "r²SCAN single point, 182 runs: from 5 s (24 atoms, 48 k-points) to 24 s (40 atoms, 4×4×4 k-mesh) on 16 vCPUs (AMD EPYC), summing to 31 min.", "phono3py and FourPhonon, phonon Boltzmann transport with three-phonon scattering and randomly sampled four-phonon processes, after a fit of force constants to given forces (8 atoms, 1,350 three-phonon q-points): 6.2 min on 16 vCPUs (AMD EPYC).", "Together these used 10 vCPU-hours."]}}